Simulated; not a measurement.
{"formula": "Ce3CmV4O16", "space_group": "C222", "property": "electric field gradients and quadrupole couplings", "method": {"name": "r²SCAN+U (U = 1 eV on Ce and 1 eV on V)", "program": "dft", "known_error": "In our tests on 74 crystals, none a known magnet or with a U, 83 quadrupole couplings lay typically 10% from the measured ones, but small ones can be far off, and in four salts with nearly degenerate d orbitals Fe's Mössbauer splittings were mostly 1.6 to 3 times too large."}, "notes": ["The gradients are for atoms at rest. Vzz is the tensor's principal value of largest size. A coupling is the size of eQVzz/h, for the isotope's tabulated quadrupole moment Q (Stone, IAEA, INDC(NDS)-0833, 2021). A site's number counts its element's sites in the structure's order.", "Spin–orbit coupling is left out, which can move the gradients at and beside Ce and Cm. In our tests it moved some heavy elements' by next to nothing, and Bi's in Bi₂Se₃ by over half.", "The gradients are those of the magnetic state, whose order, uneven filling of the orbitals or slight distortion can give a site a gradient or an asymmetry that the structure's symmetry forbids. Where it makes a site's atoms differ, the largest is given. An NQR line leaves out the hyperfine field of that order, which would split it.", "The remaining notes are on the crystal's structure and ground state.", "Nearly all the compounds of Cm from which the hull is built are copies of like elements' compounds, so a missing competing phase is likelier than usual.", "In our tests on UO₂, CeO₂ and CeF₃, the gap in r²SCAN+U was about 1 to 3 eV too narrow (against the measured gaps in Chen and Kaltsoyannis, J. Phys. Chem. C 126, 11426, 2022; Lukens et al., Chemical Science, 2023; and Itoh et al., Journal of Luminescence, 2009).", "r²SCAN+U can choose the wrong magnetic order, or give one to a crystal that really has none."], "caution": "The crystal's structure or ground state is in some doubt; see the notes after the results.", "values": {"sites": {"Ce1": {"Vzz_1e21_V_per_m2": null}, "Ce2": {"Vzz_1e21_V_per_m2": null}, "Cm": {"Vzz_1e21_V_per_m2": null}, "V1": {"Vzz_1e21_V_per_m2": -4.48, "asymmetry": 0.02, "Vzz_axis": "along a", "isotope": "51V", "quadrupole_coupling_size_MHz": 5.63, "highest_NQR_line_MHz": 1.21}, "V2": {"Vzz_1e21_V_per_m2": -4.66, "asymmetry": 0.02, "Vzz_axis": "along a", "isotope": "51V", "quadrupole_coupling_size_MHz": 5.86, "highest_NQR_line_MHz": 1.26}, "V3": {"Vzz_1e21_V_per_m2": -4.02, "asymmetry": 0.01, "Vzz_axis": "along a", "isotope": "51V", "quadrupole_coupling_size_MHz": 5.06, "highest_NQR_line_MHz": 1.08}, "O1": {"Vzz_1e21_V_per_m2": 2.12, "asymmetry": 0.63, "isotope": "17O", "quadrupole_coupling_size_MHz": 1.31, "highest_NQR_line_MHz": 0.369}, "O2": {"Vzz_1e21_V_per_m2": 2.05, "asymmetry": 0.53, "isotope": "17O", "quadrupole_coupling_size_MHz": 1.27, "highest_NQR_line_MHz": 0.363}, "O3": {"Vzz_1e21_V_per_m2": 2.0, "asymmetry": 0.55, "isotope": "17O", "quadrupole_coupling_size_MHz": 1.24, "highest_NQR_line_MHz": 0.353}, "O4": {"Vzz_1e21_V_per_m2": 2.11, "asymmetry": 0.56, "isotope": "17O", "quadrupole_coupling_size_MHz": 1.31, "highest_NQR_line_MHz": 0.372}}}, "structure": {"cell": {"a": 6.487, "b": 10.419, "c": 10.426}, "sites": [["Ce", "2a", 0, 0, 0], ["Ce", "4k", 0.25, 0.25, 0.2513], ["Cm", "2c", 0.5, 0, 0.5], ["V", "2b", 0, 0.5, 0], ["V", "2d", 0, 0, 0.5], ["V", "4k", 0.25, 0.25, 0.7469], ["O", "8l", 0.0829, 0.3407, 0.6575], ["O", "8l", 0.0817, 0.161, 0.837], ["O", "8l", 0.1685, 0.4106, 0.0892], ["O", "8l", 0.1694, 0.089, 0.4109]], "relaxed_in": "r²SCAN+U (U = 1 eV on Ce and 1 eV on V)", "starting_structure": "a guess, made by putting other elements into another crystal's structure, with its cell estimated from like compounds, by learned potentials and a fit to DFT's volumes"}, "ground_state": {"method": "r²SCAN+U", "program": "dft", "energy_above_hull_meV_per_atom": 1, "magnetic_order": "ferromagnetic", "kind_of_order_is_decided_in_this_method": false}, "notes_on_the_results": {"notes": ["In 10²¹ V/m², Vzz comes out as −0.82 (asymmetry 0.51) at Ce1, +2.68 (asymmetry 0.08) at Ce2 and +10.0 (asymmetry 0.26) at Cm. That isn't given as a value, since the f shell may be partly filled, and this calculation can't be relied on for which of its orbitals are filled.", "By Löwdin's projections, V1's d orbitals hold 3.25 electrons, and dxy + dx²−y² − (dxz + dyz)/2 − dz² is −0.02, with z along the axis of Vzz; V2's d orbitals hold 3.24 electrons, and dxy + dx²−y² − (dxz + dyz)/2 − dz² is −0.02, with z along the axis of Vzz; V3's d orbitals hold 3.25 electrons, and dxy + dx²−y² − (dxz + dyz)/2 − dz² is −0.01, with z along the axis of Vzz. These counts move charge from anions to cations, so they compare only between sites with like neighbours, and to about 0.03 electron. A positive imbalance makes Vzz more positive, but uneven p orbitals, which aren't counted, often outweigh it.", "The remaining notes are on the crystal's structure and ground state.", "The magnetic order is undecided, since the lowest states are too close to rank with confidence.", "The gap depends on the order: in r²SCAN+U and on the same k-points, another state, with opposed spins and no net moment, has a gap that is 0.08 eV wider.", "The electrons with a U may settle in several states, and this is the lowest that a search found in this cell."]}, "run_times": {"this_property": ["r²SCAN+U single point with electric field gradients (24 atoms, 120 k-points, spin-polarised): 3.6 min on 16 vCPUs (Intel Xeon).", "r²SCAN+U single point (24 atoms, 120 k-points, spin-polarised): 2.3 min on 16 vCPUs (Intel Xeon).", "Together these used 93 vCPU-minutes."]}}